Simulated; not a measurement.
{"material": "Tl in Ru", "family": "solutes and basal stacking faults in ruthenium and titanium", "design": {"metal": "Ru", "solute": "Tl"}, "subject": "A solute's effect on the basal stacking fault I₂ of an hcp metal", "method": "The DFT code: r²SCAN with PAW at 420 eV and Gaussian smearing of 0.2 eV, extrapolated to none. Periodic stacks of six basal layers of four atoms, with and without the intrinsic fault I₂, have their atoms relaxed in a fixed cell, on a mesh of 17×17×6 k-points in Ru and 15×15×6 in Ti. A solute's volume comes from the stress in a crystal of 96 atoms, which the learned potential PET-OMat (for Ru) or PET-MAD (for Ti) relaxes first. V, Cr, Mn, Fe and Co are given a starting spin. If that potential finds that a rattle lowers any stack with the solute, all four start from its rattled minima, on a coarser mesh.", "check_against_measurements": {"summary": "No measured slope was found for any hcp metal, so the checks are on others. Five solutes' slopes in Cu and Ag were off by 60% of their size, and the ratio between two pure fcc metals' faults by about 30%. A sixth slope, of Mg in Al (Kritzinger 1967), whose measured change is within its own error, was missed by 36 mJ/m² for each at.%. The one hcp metal with a measured fault, Co, came out with the wrong sign (−75 mJ/m², against 27, Korner 1983), and so isn't offered.", "properties": {"slope of the stacking-fault energy": {"bar": "unchecked", "least_change_taken_as_resolved": "20 mJ/m² per at.%"}}}, "limits": "All is at 0 K. The solute takes the place of a metal atom and lies at random, so it doesn't gather at the fault, and whether it would dissolve or precipitate isn't tested. Each solute has six images of itself two bond lengths away in its layer, with their spins parallel, and the slope is that between 0 and 4.2 at.%. A solute with spin starts from one state in each cell, and no lower one is sought.", "values": [{"property": "volume that one dissolved atom adds", "value": 7.403, "unit": "Å³"}, {"property": "stacking-fault energy of the pure metal", "value": 702.062, "unit": "mJ/m²"}, {"property": "slope of the stacking-fault energy", "value": -49.35, "unit": "mJ/m² per at.%"}], "report": "Ru is hcp here, with a = 2.704 Å, c = 4.262 Å and a bulk modulus of 339 GPa.\nIn the grain, Tl (in place of one Ru, 12 neighbours at 2.73–2.78 Å and the next at 3.78) changes the volume by +7.40 Å³, or +55% of one Ru atom's. The learned potential PET-OMat relaxed that cell, and r²SCAN relaxed it further.\nAt 0 K, the intrinsic stacking fault of pure Ru costs 702.1 mJ/m². With Tl as a quarter of the first, second or third layer from the fault, it costs 300.0, 476.3 or 713.1. Their mean, 496.4, stands for a random solution of 4.2 at.%, at that solution's own volume, so each at.% changes the fault's energy by -49.35 mJ/m².", "cells": [{"cell": "clean grain", "k_mesh": [5, 5, 5], "energy_eV": -565507.420461315, "stress_GPa": [[-0.1759, 0.0, -0.0], [0.0, -0.1759, -0.0], [-0.0, -0.0, -0.1115]], "total_site_moment_bohr_magnetons": 0.0, "start_made_by": "the ideal lattice", "start_angstrom": {"symbols": ["Ru", "Ru", "Ru", "Ru", "Ru", "Ru", "Ru", "Ru", "Ru", "Ru", "Ru", "Ru", "Ru", "Ru", "Ru", "Ru", "Ru", "Ru", "Ru", "Ru", "Ru", "Ru", "Ru", "Ru", "Ru", "Ru", "Ru", "Ru", "Ru", "Ru", "Ru", "Ru", "Ru", "Ru", "Ru", "Ru", "Ru", "Ru", "Ru", "Ru", "Ru", "Ru", "Ru", "Ru", "Ru", "Ru", "Ru", "Ru", "Ru", "Ru", "Ru", "Ru", "Ru", "Ru", "Ru", "Ru", "Ru", "Ru", "Ru", "Ru", "Ru", "Ru", "Ru", "Ru", "Ru", "Ru", "Ru", "Ru", "Ru", "Ru", "Ru", "Ru", "Ru", "Ru", "Ru", "Ru", "Ru", "Ru", "Ru", "Ru", "Ru", "Ru", "Ru", "Ru", "Ru", "Ru", "Ru", "Ru", "Ru", "Ru", "Ru", "Ru", "Ru", "Ru", "Ru", "Ru"], "cell": [[10.8148, 0.0, 0.0], [-5.4074, 9.365892, 0.0], [0.0, 0.0, 12.7848]], "positions": [[0.0, 0.0, 0.0], [0.0, 1.560982, 2.1308], [0.0, 0.0, 4.2616], [0.0, 1.560982, 6.3924], [0.0, 0.0, 8.5232], [0.0, 1.560982, 10.654], [-1.35185, 2.341473, 0.0], [-1.35185, 3.902455, 2.1308], [-1.35185, 2.341473, 4.2616], [-1.35185, 3.902455, 6.3924], [-1.35185, 2.341473, 8.5232], [-1.35185, 3.902455, 10.654], [-2.7037, 4.682946, 0.0], [-2.7037, 6.243928, 2.1308], [-2.7037, 4.682946, 4.2616], [-2.7037, 6.243928, 6.3924], [-2.7037, 4.682946, 8.5232], [-2.7037, 6.243928, 10.654], [-4.05555, 7.024419, 0.0], [-4.05555, 8.585401, 2.1308], [-4.05555, 7.024419, 4.2616], [-4.05555, 8.585401, 6.3924], [-4.05555, 7.024419, 8.5232], [-4.05555, 8.585401, 10.654], [2.7037, 0.0, 0.0], [2.7037, 1.560982, 2.1308], [2.7037, 0.0, 4.2616], [2.7037, 1.560982, 6.3924], [2.7037, 0.0, 8.5232], [2.7037, 1.560982, 10.654], [1.35185, 2.341473, 0.0], [1.35185, 3.902455, 2.1308], [1.35185, 2.341473, 4.2616], [1.35185, 3.902455, 6.3924], [1.35185, 2.341473, 8.5232], [1.35185, 3.902455, 10.654], [0.0, 4.682946, 0.0], [0.0, 6.243928, 2.1308], [0.0, 4.682946, 4.2616], [0.0, 6.243928, 6.3924], [0.0, 4.682946, 8.5232], [0.0, 6.243928, 10.654], [-1.35185, 7.024419, 0.0], [-1.35185, 8.585401, 2.1308], [-1.35185, 7.024419, 4.2616], [-1.35185, 8.585401, 6.3924], [-1.35185, 7.024419, 8.5232], [-1.35185, 8.585401, 10.654], [5.4074, 0.0, 0.0], [5.4074, 1.560982, 2.1308], [5.4074, 0.0, 4.2616], [5.4074, 1.560982, 6.3924], [5.4074, 0.0, 8.5232], [5.4074, 1.560982, 10.654], [4.05555, 2.341473, 0.0], [4.05555, 3.902455, 2.1308], [4.05555, 2.341473, 4.2616], [4.05555, 3.902455, 6.3924], [4.05555, 2.341473, 8.5232], [4.05555, 3.902455, 10.654], [2.7037, 4.682946, 0.0], [2.7037, 6.243928, 2.1308], [2.7037, 4.682946, 4.2616], [2.7037, 6.243928, 6.3924], [2.7037, 4.682946, 8.5232], [2.7037, 6.243928, 10.654], [1.35185, 7.024419, 0.0], [1.35185, 8.585401, 2.1308], [1.35185, 7.024419, 4.2616], [1.35185, 8.585401, 6.3924], [1.35185, 7.024419, 8.5232], [1.35185, 8.585401, 10.654], [8.1111, 0.0, 0.0], [8.1111, 1.560982, 2.1308], [8.1111, 0.0, 4.2616], [8.1111, 1.560982, 6.3924], [8.1111, 0.0, 8.5232], [8.1111, 1.560982, 10.654], [6.75925, 2.341473, 0.0], [6.75925, 3.902455, 2.1308], [6.75925, 2.341473, 4.2616], [6.75925, 3.902455, 6.3924], [6.75925, 2.341473, 8.5232], [6.75925, 3.902455, 10.654], [5.4074, 4.682946, 0.0], [5.4074, 6.243928, 2.1308], [5.4074, 4.682946, 4.2616], [5.4074, 6.243928, 6.3924], [5.4074, 4.682946, 8.5232], [5.4074, 6.243928, 10.654], [4.05555, 7.024419, 0.0], [4.05555, 8.585401, 2.1308], [4.05555, 7.024419, 4.2616], [4.05555, 8.585401, 6.3924], [4.05555, 7.024419, 8.5232], [4.05555, 8.585401, 10.654]]}, "relaxed_by_dft_angstrom": {"symbols": ["Ru", "Ru", "Ru", "Ru", "Ru", "Ru", "Ru", "Ru", "Ru", "Ru", "Ru", "Ru", "Ru", "Ru", "Ru", "Ru", "Ru", "Ru", "Ru", "Ru", "Ru", "Ru", "Ru", "Ru", "Ru", "Ru", "Ru", "Ru", "Ru", "Ru", "Ru", "Ru", "Ru", "Ru", "Ru", "Ru", "Ru", "Ru", "Ru", "Ru", "Ru", "Ru", "Ru", "Ru", "Ru", "Ru", "Ru", "Ru", "Ru", "Ru", "Ru", "Ru", "Ru", "Ru", "Ru", "Ru", "Ru", "Ru", "Ru", "Ru", "Ru", "Ru", "Ru", "Ru", "Ru", "Ru", "Ru", "Ru", "Ru", "Ru", "Ru", "Ru", "Ru", "Ru", "Ru", "Ru", "Ru", "Ru", "Ru", "Ru", "Ru", "Ru", "Ru", "Ru", "Ru", "Ru", "Ru", "Ru", "Ru", "Ru", "Ru", "Ru", "Ru", "Ru", "Ru", "Ru"], "cell": [[10.8148, 0.0, 0.0], [-5.4074, 9.365892, 0.0], [0.0, 0.0, 12.7848]], "positions": [[-0.0, -0.0, -0.0], [0.0, 1.560982, 2.1308], [-0.0, -0.0, 4.2616], [0.0, 1.560982, 6.3924], [-0.0, -0.0, 8.5232], [0.0, 1.560982, 10.654], [-1.35185, 2.341473, -0.0], [-1.35185, 3.902455, 2.1308], [-1.35185, 2.341473, 4.2616], [-1.35185, 3.902455, 6.3924], [-1.35185, 2.341473, 8.5232], [-1.35185, 3.902455, 10.654], [-2.7037, 4.682946, -0.0], [-2.7037, 6.243928, 2.1308], [-2.7037, 4.682946, 4.2616], [-2.7037, 6.243928, 6.3924], [-2.7037, 4.682946, 8.5232], [-2.7037, 6.243928, 10.654], [-4.05555, 7.024419, -0.0], [-4.05555, 8.585401, 2.1308], [-4.05555, 7.024419, 4.2616], [-4.05555, 8.585401, 6.3924], [-4.05555, 7.024419, 8.5232], [-4.05555, 8.585401, 10.654], [2.7037, -0.0, -0.0], [2.7037, 1.560982, 2.1308], [2.7037, -0.0, 4.2616], [2.7037, 1.560982, 6.3924], [2.7037, -0.0, 8.5232], [2.7037, 1.560982, 10.654], [1.35185, 2.341473, -0.0], [1.35185, 3.902455, 2.1308], [1.35185, 2.341473, 4.2616], [1.35185, 3.902455, 6.3924], [1.35185, 2.341473, 8.5232], [1.35185, 3.902455, 10.654], [-0.0, 4.682946, -0.0], [0.0, 6.243928, 2.1308], [-0.0, 4.682946, 4.2616], [0.0, 6.243928, 6.3924], [-0.0, 4.682946, 8.5232], [0.0, 6.243928, 10.654], [-1.35185, 7.024419, -0.0], [-1.35185, 8.585401, 2.1308], [-1.35185, 7.024419, 4.2616], [-1.35185, 8.585401, 6.3924], [-1.35185, 7.024419, 8.5232], [-1.35185, 8.585401, 10.654], [5.4074, -0.0, -0.0], [5.4074, 1.560982, 2.1308], [5.4074, -0.0, 4.2616], [5.4074, 1.560982, 6.3924], [5.4074, -0.0, 8.5232], [5.4074, 1.560982, 10.654], [4.05555, 2.341473, -0.0], [4.05555, 3.902455, 2.1308], [4.05555, 2.341473, 4.2616], [4.05555, 3.902455, 6.3924], [4.05555, 2.341473, 8.5232], [4.05555, 3.902455, 10.654], [2.7037, 4.682946, -0.0], [2.7037, 6.243928, 2.1308], [2.7037, 4.682946, 4.2616], [2.7037, 6.243928, 6.3924], [2.7037, 4.682946, 8.5232], [2.7037, 6.243928, 10.654], [1.35185, 7.024419, -0.0], [1.35185, 8.585401, 2.1308], [1.35185, 7.024419, 4.2616], [1.35185, 8.585401, 6.3924], [1.35185, 7.024419, 8.5232], [1.35185, 8.585401, 10.654], [8.1111, -0.0, -0.0], [8.1111, 1.560982, 2.1308], [8.1111, -0.0, 4.2616], [8.1111, 1.560982, 6.3924], [8.1111, -0.0, 8.5232], [8.1111, 1.560982, 10.654], [6.75925, 2.341473, -0.0], [6.75925, 3.902455, 2.1308], [6.75925, 2.341473, 4.2616], [6.75925, 3.902455, 6.3924], [6.75925, 2.341473, 8.5232], [6.75925, 3.902455, 10.654], [5.4074, 4.682946, -0.0], [5.4074, 6.243928, 2.1308], [5.4074, 4.682946, 4.2616], [5.4074, 6.243928, 6.3924], [5.4074, 4.682946, 8.5232], [5.4074, 6.243928, 10.654], [4.05555, 7.024419, -0.0], [4.05555, 8.585401, 2.1308], [4.05555, 7.024419, 4.2616], [4.05555, 8.585401, 6.3924], [4.05555, 7.024419, 8.5232], [4.05555, 8.585401, 10.654]]}}, {"cell": "grain with one Tl", "site": "in place of one Ru, 12 neighbours at 2.73–2.78 Å and the next at 3.78", "energy_from_the_grain_eV": 0.0, "k_mesh": [5, 5, 5], "energy_eV": -571072.8064473129, "stress_GPa": [[-1.8993, 0.0, -0.0], [0.0, -1.8993, -0.0], [-0.0, -0.0, -2.4769]], "total_site_moment_bohr_magnetons": 0.0, "start_made_by": "relaxation in the learned potential PET-OMat", "start_angstrom": {"symbols": ["Tl", "Ru", "Ru", "Ru", "Ru", "Ru", "Ru", "Ru", "Ru", "Ru", "Ru", "Ru", "Ru", "Ru", "Ru", "Ru", "Ru", "Ru", "Ru", "Ru", "Ru", "Ru", "Ru", "Ru", "Ru", "Ru", "Ru", "Ru", "Ru", "Ru", "Ru", "Ru", "Ru", "Ru", "Ru", "Ru", "Ru", "Ru", "Ru", "Ru", "Ru", "Ru", "Ru", "Ru", "Ru", "Ru", "Ru", "Ru", "Ru", "Ru", "Ru", "Ru", "Ru", "Ru", "Ru", "Ru", "Ru", "Ru", "Ru", "Ru", "Ru", "Ru", "Ru", "Ru", "Ru", "Ru", "Ru", "Ru", "Ru", "Ru", "Ru", "Ru", "Ru", "Ru", "Ru", "Ru", "Ru", "Ru", "Ru", "Ru", "Ru", "Ru", "Ru", "Ru", "Ru", "Ru", "Ru", "Ru", "Ru", "Ru", "Ru", "Ru", "Ru", "Ru", "Ru", "Ru"], "cell": [[10.8148, 0.0, 0.0], [-5.4074, 9.365892, 0.0], [0.0, 0.0, 12.7848]], "positions": [[0.000944, 0.003896, 0.004883], [0.000944, 1.610117, 2.215941], [0.000944, 0.003896, 4.265679], [0.000944, 1.563527, 6.397283], [0.000944, 0.003896, 8.528887], [0.000944, 1.610117, 10.578625], [-1.395925, 2.406727, 0.004883], [-1.353426, 3.910301, 2.148613], [-1.360242, 2.35259, 4.282735], [-1.350913, 3.911162, 6.397283], [-1.360242, 2.35259, 8.511831], [-1.353426, 3.910301, 10.645954], [-2.691917, 4.6931, 0.004883], [-2.700595, 6.243667, 2.148613], [-2.70365, 4.686326, 4.270726], [-2.698593, 6.245412, 6.397283], [-2.70365, 4.686326, 8.52384], [-2.700595, 6.243667, 10.645954], [-4.023978, 6.958649, 0.004883], [-4.015428, 8.566678, 2.215941], [-4.053021, 7.01662, 4.282735], [-4.055776, 8.589973, 6.397283], [-4.053021, 7.01662, 8.511831], [-4.015428, 8.566678, 10.578625], [2.780291, 0.012205, 0.004883], [2.701871, 1.563277, 2.139396], [2.715565, 0.008371, 4.282735], [2.706856, 1.566155, 6.397283], [2.715565, 0.008371, 8.511831], [2.701871, 1.563277, 10.655171], [1.397813, 2.406727, 0.004883], [1.355314, 3.910301, 2.148613], [1.36213, 2.35259, 4.282735], [1.352801, 3.911162, 6.397283], [1.36213, 2.35259, 8.511831], [1.355314, 3.910301, 10.645954], [0.000944, 4.680459, 0.004883], [0.000944, 6.247824, 2.136019], [0.000944, 4.690996, 4.268145], [0.000944, 6.247824, 6.397283], [0.000944, 4.690996, 8.526421], [0.000944, 6.247824, 10.658547], [-1.356434, 7.031507, 0.004883], [-1.346225, 8.589505, 2.148613], [-1.347309, 7.026238, 4.268145], [-1.346736, 8.586898, 6.397283], [-1.347309, 7.026238, 8.526421], [-1.346225, 8.589505, 10.645954], [5.408344, -0.00862, 0.004883], [5.408344, 1.565768, 2.139888], [5.408344, 0.004929, 4.270726], [5.408344, 1.567719, 6.397283], [5.408344, 0.004929, 8.52384], [5.408344, 1.565768, 10.654678], [4.055257, 2.344655, 0.004883], [4.057264, 3.905907, 2.139888], [4.055242, 2.344647, 4.266911], [4.058954, 3.904931, 6.397283], [4.055242, 2.344647, 8.527655], [4.057264, 3.905907, 10.654678], [2.693805, 4.6931, 0.004883], [2.702483, 6.243667, 2.148613], [2.705538, 4.686326, 4.270726], [2.700481, 6.245412, 6.397283], [2.705538, 4.686326, 8.52384], [2.702483, 6.243667, 10.645954], [1.358322, 7.031507, 0.004883], [1.348113, 8.589505, 2.148613], [1.349197, 7.026238, 4.268145], [1.348624, 8.586898, 6.397283], [1.349197, 7.026238, 8.526421], [1.348113, 8.589505, 10.645954], [8.036397, 0.012205, 0.004883], [8.114817, 1.563277, 2.139396], [8.101123, 0.008371, 4.282735], [8.109832, 1.566155, 6.397283], [8.101123, 0.008371, 8.511831], [8.114817, 1.563277, 10.655171], [6.761431, 2.344655, 0.004883], [6.759424, 3.905907, 2.139888], [6.761446, 2.344647, 4.266911], [6.757734, 3.904931, 6.397283], [6.761446, 2.344647, 8.527655], [6.759424, 3.905907, 10.654678], [5.408344, 4.688271, 0.004883], [5.408344, 6.251027, 2.139396], [5.408344, 4.688288, 4.266911], [5.408344, 6.24527, 6.397283], [5.408344, 4.688288, 8.527655], [5.408344, 6.251027, 10.655171], [4.025866, 6.958649, 0.004883], [4.017316, 8.566678, 2.215941], [4.054909, 7.01662, 4.282735], [4.057664, 8.589973, 6.397283], [4.054909, 7.01662, 8.511831], [4.017316, 8.566678, 10.578625]]}, "relaxed_by_dft_angstrom": {"symbols": ["Tl", "Ru", "Ru", "Ru", "Ru", "Ru", "Ru", "Ru", "Ru", "Ru", "Ru", "Ru", "Ru", "Ru", "Ru", "Ru", "Ru", "Ru", "Ru", "Ru", "Ru", "Ru", "Ru", "Ru", "Ru", "Ru", "Ru", "Ru", "Ru", "Ru", "Ru", "Ru", "Ru", "Ru", "Ru", "Ru", "Ru", "Ru", "Ru", "Ru", "Ru", "Ru", "Ru", "Ru", "Ru", "Ru", "Ru", "Ru", "Ru", "Ru", "Ru", "Ru", "Ru", "Ru", "Ru", "Ru", "Ru", "Ru", "Ru", "Ru", "Ru", "Ru", "Ru", "Ru", "Ru", "Ru", "Ru", "Ru", "Ru", "Ru", "Ru", "Ru", "Ru", "Ru", "Ru", "Ru", "Ru", "Ru", "Ru", "Ru", "Ru", "Ru", "Ru", "Ru", "Ru", "Ru", "Ru", "Ru", "Ru", "Ru", "Ru", "Ru", "Ru", "Ru", "Ru", "Ru"], "cell": [[10.8148, 0.0, 0.0], [-5.4074, 9.365892, 0.0], [0.0, 0.0, 12.7848]], "positions": [[0.000944, 0.003896, 0.004883], [0.000944, 1.607657, 2.218305], [0.000944, 0.003896, 4.27339], [0.000944, 1.567233, 6.397283], [0.000944, 0.003896, 8.521176], [0.000944, 1.607657, 10.576261], [-1.391261, 2.405675, 0.004883], [-1.354467, 3.909402, 2.147084], [-1.36099, 2.354159, 4.280043], [-1.352305, 3.910194, 6.397283], [-1.36099, 2.354159, 8.514524], [-1.354467, 3.909402, 10.647483], [-2.695224, 4.691191, 0.004883], [-2.701894, 6.243215, 2.147084], [-2.70428, 4.685962, 4.270621], [-2.700127, 6.244692, 6.397283], [-2.70428, 4.685962, 8.523946], [-2.701894, 6.243215, 10.647483], [-4.022557, 6.963214, 0.004883], [-4.017559, 8.567908, 2.218305], [-4.052036, 7.015188, 4.280043], [-4.052567, 8.58812, 6.397283], [-4.052036, 7.015188, 8.514524], [-4.017559, 8.567908, 10.576261], [2.777048, 0.008691, 0.004883], [2.702963, 1.563908, 2.137758], [2.717298, 0.008235, 4.280043], [2.707228, 1.56637, 6.397283], [2.717298, 0.008235, 8.514524], [2.702963, 1.563908, 10.656808], [1.393149, 2.405675, 0.004883], [1.356355, 3.909402, 2.147084], [1.362878, 2.354159, 4.280043], [1.354193, 3.910194, 6.397283], [1.362878, 2.354159, 8.514524], [1.356355, 3.909402, 10.647483], [0.000944, 4.676826, 0.004883], [0.000944, 6.247824, 2.134795], [0.000944, 4.688924, 4.264803], [0.000944, 6.247824, 6.397283], [0.000944, 4.688924, 8.529763], [0.000944, 6.247824, 10.659772], [-1.35958, 7.033323, 0.004883], [-1.346483, 8.590856, 2.147084], [-1.349103, 7.027275, 4.264803], [-1.346878, 8.588587, 6.397283], [-1.349103, 7.027275, 8.529763], [-1.346483, 8.590856, 10.647483], [5.408344, -0.004801, 0.004883], [5.408344, 1.564831, 2.138237], [5.408344, 0.005656, 4.270621], [5.408344, 1.567158, 6.397283], [5.408344, 0.005656, 8.523946], [5.408344, 1.564831, 10.65633], [4.051928, 2.342733, 0.004883], [4.056453, 3.906375, 2.138237], [4.054024, 2.343943, 4.264374], [4.058468, 3.905212, 6.397283], [4.054024, 2.343943, 8.530192], [4.056453, 3.906375, 10.65633], [2.697112, 4.691191, 0.004883], [2.703782, 6.243215, 2.147084], [2.706168, 4.685962, 4.270621], [2.702015, 6.244692, 6.397283], [2.706168, 4.685962, 8.523946], [2.703782, 6.243215, 10.647483], [1.361468, 7.033323, 0.004883], [1.348371, 8.590856, 2.147084], [1.350991, 7.027275, 4.264803], [1.348766, 8.588587, 6.397283], [1.350991, 7.027275, 8.529763], [1.348371, 8.590856, 10.647483], [8.03964, 0.008691, 0.004883], [8.113725, 1.563908, 2.137758], [8.09939, 0.008235, 4.280043], [8.10946, 1.56637, 6.397283], [8.09939, 0.008235, 8.514524], [8.113725, 1.563908, 10.656808], [6.76476, 2.342733, 0.004883], [6.760235, 3.906375, 2.138237], [6.762664, 2.343943, 4.264374], [6.75822, 3.905212, 6.397283], [6.762664, 2.343943, 8.530192], [6.760235, 3.906375, 10.65633], [5.408344, 4.692114, 0.004883], [5.408344, 6.249765, 2.137758], [5.408344, 4.689694, 4.264374], [5.408344, 6.24484, 6.397283], [5.408344, 4.689694, 8.530192], [5.408344, 6.249765, 10.656808], [4.024445, 6.963214, 0.004883], [4.019447, 8.567908, 2.218305], [4.053924, 7.015188, 4.280043], [4.054455, 8.58812, 6.397283], [4.053924, 7.015188, 8.514524], [4.019447, 8.567908, 10.576261]]}}, {"cell": "close-packed stack, pure, with no fault", "k_mesh": [17, 17, 6], "energy_eV": -141376.86864928063, "stress_GPa": [[-0.0061, -0.0, -0.0], [-0.0, -0.0061, 0.0], [-0.0, 0.0, -0.0593]], "total_site_moment_bohr_magnetons": 0.0, "start_made_by": "the ideal lattice", "start_angstrom": {"symbols": ["Ru", "Ru", "Ru", "Ru", "Ru", "Ru", "Ru", "Ru", "Ru", "Ru", "Ru", "Ru", "Ru", "Ru", "Ru", "Ru", "Ru", "Ru", "Ru", "Ru", "Ru", "Ru", "Ru", "Ru"], "cell": [[5.408, 0.0, 0.0], [2.704, 4.683465, 0.0], [0.0, 0.0, 12.786]], "positions": [[0.0, 0.0, 0.0], [6.76, 3.902888, 2.131], [1.352, 2.341733, 0.0], [5.408, 1.561155, 2.131], [2.704, 0.0, 0.0], [4.056, 3.902888, 2.131], [4.056, 2.341733, 0.0], [2.704, 1.561155, 2.131], [0.0, 0.0, 4.262], [6.76, 3.902888, 6.393], [1.352, 2.341733, 4.262], [5.408, 1.561155, 6.393], [2.704, 0.0, 4.262], [4.056, 3.902888, 6.393], [4.056, 2.341733, 4.262], [2.704, 1.561155, 6.393], [0.0, 0.0, 8.524], [6.76, 3.902888, 10.655], [1.352, 2.341733, 8.524], [5.408, 1.561155, 10.655], [2.704, 0.0, 8.524], [4.056, 3.902888, 10.655], [4.056, 2.341733, 8.524], [2.704, 1.561155, 10.655]]}, "relaxed_by_dft_angstrom": {"symbols": ["Ru", "Ru", "Ru", "Ru", "Ru", "Ru", "Ru", "Ru", "Ru", "Ru", "Ru", "Ru", "Ru", "Ru", "Ru", "Ru", "Ru", "Ru", "Ru", "Ru", "Ru", "Ru", "Ru", "Ru"], "cell": [[5.408, 0.0, 0.0], [2.704, 4.683465, 0.0], [0.0, 0.0, 12.786]], "positions": [[-0.0, 0.0, -0.0], [6.76, 3.902888, 2.131], [1.352, 2.341733, -0.0], [5.408, 1.561155, 2.131], [2.704, 0.0, -0.0], [4.056, 3.902888, 2.131], [4.056, 2.341733, -0.0], [2.704, 1.561155, 2.131], [-0.0, 0.0, 4.262], [6.76, 3.902888, 6.393], [1.352, 2.341733, 4.262], [5.408, 1.561155, 6.393], [2.704, 0.0, 4.262], [4.056, 3.902888, 6.393], [4.056, 2.341733, 4.262], [2.704, 1.561155, 6.393], [-0.0, 0.0, 8.524], [6.76, 3.902888, 10.655], [1.352, 2.341733, 8.524], [5.408, 1.561155, 10.655], [2.704, 0.0, 8.524], [4.056, 3.902888, 10.655], [4.056, 2.341733, 8.524], [2.704, 1.561155, 10.655]]}}, {"cell": "close-packed stack, pure, with a fault", "k_mesh": [17, 17, 6], "energy_eV": -141375.7587891387, "stress_GPa": [[0.8181, -0.0008, 0.0001], [-0.0008, 0.8171, -0.0001], [0.0001, -0.0001, -4.6224]], "total_site_moment_bohr_magnetons": 0.0, "start_made_by": "the ideal lattice", "start_angstrom": {"symbols": ["Ru", "Ru", "Ru", "Ru", "Ru", "Ru", "Ru", "Ru", "Ru", "Ru", "Ru", "Ru", "Ru", "Ru", "Ru", "Ru", "Ru", "Ru", "Ru", "Ru", "Ru", "Ru", "Ru", "Ru"], "cell": [[5.408, 0.0, 0.0], [2.704, 4.683465, 0.0], [-1.352, 0.780578, 12.786]], "positions": [[0.0, 0.0, 0.0], [6.76, 3.902888, 2.131], [1.352, 2.341733, 0.0], [5.408, 1.561155, 2.131], [2.704, 0.0, 0.0], [4.056, 3.902888, 2.131], [4.056, 2.341733, 0.0], [2.704, 1.561155, 2.131], [2.704, 4.683465, 4.262], [1.352, 3.902888, 6.393], [1.352, 2.341733, 4.262], [0.0, 1.561155, 6.393], [5.408, 4.683465, 4.262], [4.056, 3.902888, 6.393], [4.056, 2.341733, 4.262], [2.704, 1.561155, 6.393], [2.704, 4.683465, 8.524], [1.352, 3.902888, 10.655], [1.352, 2.341733, 8.524], [0.0, 1.561155, 10.655], [5.408, 4.683465, 8.524], [4.056, 3.902888, 10.655], [4.056, 2.341733, 8.524], [2.704, 1.561155, 10.655]]}, "relaxed_by_dft_angstrom": {"symbols": ["Ru", "Ru", "Ru", "Ru", "Ru", "Ru", "Ru", "Ru", "Ru", "Ru", "Ru", "Ru", "Ru", "Ru", "Ru", "Ru", "Ru", "Ru", "Ru", "Ru", "Ru", "Ru", "Ru", "Ru"], "cell": [[5.408, 0.0, 0.0], [2.704, 4.683465, 0.0], [-1.352, 0.780578, 12.786]], "positions": [[3.4e-05, -2e-05, 0.042559], [6.760016, 3.902878, 2.158645], [1.352034, 2.341713, 0.042559], [5.408016, 1.561146, 2.158645], [2.704034, -2e-05, 0.042559], [4.056016, 3.902878, 2.158645], [4.056034, 2.341713, 0.042559], [2.704016, 1.561146, 2.158645], [2.704011, 4.683459, 4.260442], [1.351989, 3.902894, 6.394558], [1.352011, 2.341726, 4.260442], [-1.1e-05, 1.561162, 6.394558], [5.408011, 4.683459, 4.260442], [4.055989, 3.902894, 6.394558], [4.056011, 2.341726, 4.260442], [2.703989, 1.561162, 6.394558], [2.703984, 4.683475, 8.496355], [1.351966, 3.902908, 10.612441], [1.351984, 2.341742, 8.496355], [-3.4e-05, 1.561175, 10.612441], [5.407984, 4.683475, 8.496355], [4.055966, 3.902908, 10.612441], [4.055984, 2.341742, 8.496355], [2.703966, 1.561175, 10.612441]]}}, {"cell": "close-packed stack, one Tl, with no fault", "k_mesh": [17, 17, 6], "energy_eV": -146941.83370627687, "stress_GPa": [[0.3116, 0.0, 0.0], [0.0, 0.3116, 0.0], [0.0, 0.0, -1.7356]], "total_site_moment_bohr_magnetons": 0.0, "start_made_by": "the ideal lattice", "start_angstrom": {"symbols": ["Tl", "Ru", "Ru", "Ru", "Ru", "Ru", "Ru", "Ru", "Ru", "Ru", "Ru", "Ru", "Ru", "Ru", "Ru", "Ru", "Ru", "Ru", "Ru", "Ru", "Ru", "Ru", "Ru", "Ru"], "cell": [[5.448, 0.0, 0.0], [2.724, 4.718106, 0.0], [0.0, 0.0, 12.882]], "positions": [[0.0, 0.0, 0.0], [6.81, 3.931755, 2.147], [1.362, 2.359053, 0.0], [5.448, 1.572702, 2.147], [2.724, 0.0, 0.0], [4.086, 3.931755, 2.147], [4.086, 2.359053, 0.0], [2.724, 1.572702, 2.147], [0.0, 0.0, 4.294], [6.81, 3.931755, 6.441], [1.362, 2.359053, 4.294], [5.448, 1.572702, 6.441], [2.724, 0.0, 4.294], [4.086, 3.931755, 6.441], [4.086, 2.359053, 4.294], [2.724, 1.572702, 6.441], [0.0, 0.0, 8.588], [6.81, 3.931755, 10.735], [1.362, 2.359053, 8.588], [5.448, 1.572702, 10.735], [2.724, 0.0, 8.588], [4.086, 3.931755, 10.735], [4.086, 2.359053, 8.588], [2.724, 1.572702, 10.735]]}, "relaxed_by_dft_angstrom": {"symbols": ["Tl", "Ru", "Ru", "Ru", "Ru", "Ru", "Ru", "Ru", "Ru", "Ru", "Ru", "Ru", "Ru", "Ru", "Ru", "Ru", "Ru", "Ru", "Ru", "Ru", "Ru", "Ru", "Ru", "Ru"], "cell": [[5.448, 0.0, 0.0], [2.724, 4.718106, 0.0], [0.0, 0.0, 12.882]], "positions": [[-0.0, 0.0, 0.0], [6.780604, 3.914783, 2.25341], [1.367823, 2.355691, 0.0], [5.448, 1.606646, 2.25341], [2.724, 0.006724, 0.0], [4.115396, 3.914783, 2.25341], [4.080177, 2.355691, -0.0], [2.724, 1.572702, 2.140835], [-0.0, 0.0, 4.316572], [6.812178, 3.933013, 6.441], [1.374599, 2.351779, 4.32083], [5.448, 1.570187, 6.441], [2.724, 0.014548, 4.32083], [4.083822, 3.933013, 6.441], [4.073401, 2.351779, 4.32083], [2.724, 1.572702, 6.441], [-0.0, 0.0, 8.565428], [6.780604, 3.914783, 10.62859], [1.374599, 2.351779, 8.56117], [5.448, 1.606646, 10.62859], [2.724, 0.014548, 8.56117], [4.115396, 3.914783, 10.62859], [4.073401, 2.351779, 8.56117], [2.724, 1.572702, 10.741165]]}}, {"cell": "close-packed stack, one Tl in layer 1 from a fault", "k_mesh": [17, 17, 6], "energy_eV": -146941.35245948812, "stress_GPa": [[0.5655, -0.004, 0.0144], [-0.004, 0.5609, -0.0083], [0.0144, -0.0083, -4.7659]], "total_site_moment_bohr_magnetons": 0.0, "start_made_by": "the ideal lattice", "start_angstrom": {"symbols": ["Tl", "Ru", "Ru", "Ru", "Ru", "Ru", "Ru", "Ru", "Ru", "Ru", "Ru", "Ru", "Ru", "Ru", "Ru", "Ru", "Ru", "Ru", "Ru", "Ru", "Ru", "Ru", "Ru", "Ru"], "cell": [[5.448, 0.0, 0.0], [2.724, 4.718106, 0.0], [-1.362, 0.786351, 12.882]], "positions": [[0.0, 0.0, 0.0], [6.81, 3.931755, 2.147], [1.362, 2.359053, 0.0], [5.448, 1.572702, 2.147], [2.724, 0.0, 0.0], [4.086, 3.931755, 2.147], [4.086, 2.359053, 0.0], [2.724, 1.572702, 2.147], [2.724, 4.718106, 4.294], [1.362, 3.931755, 6.441], [1.362, 2.359053, 4.294], [0.0, 1.572702, 6.441], [5.448, 4.718106, 4.294], [4.086, 3.931755, 6.441], [4.086, 2.359053, 4.294], [2.724, 1.572702, 6.441], [2.724, 4.718106, 8.588], [1.362, 3.931755, 10.735], [1.362, 2.359053, 8.588], [0.0, 1.572702, 10.735], [5.448, 4.718106, 8.588], [4.086, 3.931755, 10.735], [4.086, 2.359053, 8.588], [2.724, 1.572702, 10.735]]}, "relaxed_by_dft_angstrom": {"symbols": ["Tl", "Ru", "Ru", "Ru", "Ru", "Ru", "Ru", "Ru", "Ru", "Ru", "Ru", "Ru", "Ru", "Ru", "Ru", "Ru", "Ru", "Ru", "Ru", "Ru", "Ru", "Ru", "Ru", "Ru"], "cell": [[5.448, 0.0, 0.0], [2.724, 4.718106, 0.0], [-1.362, 0.786351, 12.882]], "positions": [[0.006227, -0.003595, -0.045121], [6.798537, 3.928234, 2.261096], [1.330091, 2.377476, 0.060561], [5.445318, 1.584389, 2.261096], [2.730057, -0.027797, 0.053777], [4.09773, 3.924983, 2.263455], [4.113101, 2.367706, 0.053777], [2.72442, 1.57246, 2.172963], [2.725572, 4.717198, 4.319239], [1.361636, 3.937283, 6.442066], [1.368847, 2.3551, 4.328696], [-0.004969, 1.570253, 6.442066], [5.445974, 4.725928, 4.318271], [4.086835, 3.931273, 6.456835], [4.078213, 2.356897, 4.318271], [2.728917, 1.569863, 6.420037], [2.727367, 4.716162, 8.534913], [1.358284, 3.849723, 10.603328], [1.361928, 2.359095, 8.54102], [0.069184, 1.616937, 10.603328], [5.444329, 4.718137, 8.546737], [4.090709, 3.929036, 10.714171], [4.084137, 2.362217, 8.546737], [2.651557, 1.614527, 10.602681]]}}, {"cell": "close-packed stack, one Tl in layer 2 from a fault", "k_mesh": [17, 17, 6], "energy_eV": -146941.06961617726, "stress_GPa": [[0.8709, -0.0941, -0.0639], [-0.0941, 0.7623, 0.0369], [-0.0639, 0.0369, -5.5262]], "total_site_moment_bohr_magnetons": 0.0, "start_made_by": "the ideal lattice", "start_angstrom": {"symbols": ["Ru", "Tl", "Ru", "Ru", "Ru", "Ru", "Ru", "Ru", "Ru", "Ru", "Ru", "Ru", "Ru", "Ru", "Ru", "Ru", "Ru", "Ru", "Ru", "Ru", "Ru", "Ru", "Ru", "Ru"], "cell": [[5.448, 0.0, 0.0], [2.724, 4.718106, 0.0], [-1.362, 0.786351, 12.882]], "positions": [[0.0, 0.0, 0.0], [6.81, 3.931755, 2.147], [1.362, 2.359053, 0.0], [5.448, 1.572702, 2.147], [2.724, 0.0, 0.0], [4.086, 3.931755, 2.147], [4.086, 2.359053, 0.0], [2.724, 1.572702, 2.147], [2.724, 4.718106, 4.294], [1.362, 3.931755, 6.441], [1.362, 2.359053, 4.294], [0.0, 1.572702, 6.441], [5.448, 4.718106, 4.294], [4.086, 3.931755, 6.441], [4.086, 2.359053, 4.294], [2.724, 1.572702, 6.441], [2.724, 4.718106, 8.588], [1.362, 3.931755, 10.735], [1.362, 2.359053, 8.588], [0.0, 1.572702, 10.735], [5.448, 4.718106, 8.588], [4.086, 3.931755, 10.735], [4.086, 2.359053, 8.588], [2.724, 1.572702, 10.735]]}, "relaxed_by_dft_angstrom": {"symbols": ["Ru", "Tl", "Ru", "Ru", "Ru", "Ru", "Ru", "Ru", "Ru", "Ru", "Ru", "Ru", "Ru", "Ru", "Ru", "Ru", "Ru", "Ru", "Ru", "Ru", "Ru", "Ru", "Ru", "Ru"], "cell": [[5.448, 0.0, 0.0], [2.724, 4.718106, 0.0], [-1.362, 0.786351, 12.882]], "positions": [[0.071502, 0.051179, -0.080241], [6.81058, 3.93142, 2.125993], [1.353429, 2.271541, -0.080241], [5.437466, 1.578784, 2.185277], [2.64374, 0.046338, -0.078459], [4.086552, 3.918564, 2.185703], [4.091318, 2.355983, 0.067635], [2.735699, 1.57882, 2.185703], [2.750168, 4.731973, 4.391982], [1.363857, 3.930683, 6.441318], [1.363075, 2.329458, 4.391982], [-0.010896, 1.578993, 6.477412], [5.425649, 4.73101, 4.399337], [4.088759, 3.918177, 6.467537], [4.088248, 2.357755, 4.306777], [2.737139, 1.577101, 6.467537], [2.721572, 4.710063, 8.548742], [1.333925, 3.947964, 10.664913], [1.367752, 2.365177, 8.548742], [0.008978, 1.567519, 10.7167], [5.449113, 4.717463, 8.568237], [4.11313, 3.958808, 10.689317], [4.079108, 2.363032, 8.538781], [2.714137, 1.535681, 10.689317]]}}, {"cell": "close-packed stack, one Tl in layer 3 from a fault", "k_mesh": [17, 17, 6], "energy_eV": -146940.6896954911, "stress_GPa": [[1.1202, 0.0088, 0.0764], [0.0088, 1.1304, -0.0441], [0.0764, -0.0441, -6.2901]], "total_site_moment_bohr_magnetons": 0.0, "start_made_by": "the ideal lattice", "start_angstrom": {"symbols": ["Ru", "Ru", "Ru", "Ru", "Ru", "Ru", "Ru", "Ru", "Tl", "Ru", "Ru", "Ru", "Ru", "Ru", "Ru", "Ru", "Ru", "Ru", "Ru", "Ru", "Ru", "Ru", "Ru", "Ru"], "cell": [[5.448, 0.0, 0.0], [2.724, 4.718106, 0.0], [-1.362, 0.786351, 12.882]], "positions": [[0.0, 0.0, 0.0], [6.81, 3.931755, 2.147], [1.362, 2.359053, 0.0], [5.448, 1.572702, 2.147], [2.724, 0.0, 0.0], [4.086, 3.931755, 2.147], [4.086, 2.359053, 0.0], [2.724, 1.572702, 2.147], [2.724, 4.718106, 4.294], [1.362, 3.931755, 6.441], [1.362, 2.359053, 4.294], [0.0, 1.572702, 6.441], [5.448, 4.718106, 4.294], [4.086, 3.931755, 6.441], [4.086, 2.359053, 4.294], [2.724, 1.572702, 6.441], [2.724, 4.718106, 8.588], [1.362, 3.931755, 10.735], [1.362, 2.359053, 8.588], [0.0, 1.572702, 10.735], [5.448, 4.718106, 8.588], [4.086, 3.931755, 10.735], [4.086, 2.359053, 8.588], [2.724, 1.572702, 10.735]]}, "relaxed_by_dft_angstrom": {"symbols": ["Ru", "Ru", "Ru", "Ru", "Ru", "Ru", "Ru", "Ru", "Tl", "Ru", "Ru", "Ru", "Ru", "Ru", "Ru", "Ru", "Ru", "Ru", "Ru", "Ru", "Ru", "Ru", "Ru", "Ru"], "cell": [[5.448, 0.0, 0.0], [2.724, 4.718106, 0.0], [-1.362, 0.786351, 12.882]], "positions": [[0.0143, -0.008256, 0.029251], [6.791301, 3.924511, 2.078591], [1.342527, 2.370296, 0.008831], [5.444924, 1.592517, 2.078591], [2.710297, -0.025549, 0.012078], [4.104433, 3.921113, 2.080541], [4.101274, 2.383695, 0.012078], [2.724162, 1.572609, 2.178577], [2.72381, 4.718216, 4.322468], [1.3292, 3.914664, 6.544414], [1.367577, 2.355833, 4.282823], [-0.001599, 1.609653, 6.544414], [5.447734, 4.725359, 4.284091], [4.118494, 3.912994, 6.548052], [4.079586, 2.355657, 4.284091], [2.725342, 1.571927, 6.432264], [2.722525, 4.718957, 8.579963], [1.34432, 3.894617, 10.690217], [1.377312, 2.350213, 8.585399], [0.023323, 1.606582, 10.690217], [5.450375, 4.734928, 8.586952], [4.106388, 3.919984, 10.705082], [4.072619, 2.348585, 8.586952], [2.703773, 1.58438, 10.674061]]}}], "run_times": ["r²SCAN lattice constants in the DFT code (2 atoms): 54 s on 16 vCPUs (Intel Xeon).", "r²SCAN equation of state in the DFT code (2 atoms): 19 s on 16 vCPUs (AMD EPYC).", "vibrations with the learned potential PET-OMat (96 atoms): 56 s on 16 vCPUs (AMD EPYC).", "search for sites, and vibrations, with the learned potential PET-OMat (96 atoms): 62 s on 16 vCPUs (AMD EPYC).", "r²SCAN relaxation, 4 runs (24 to 96 atoms): 39 to 1,050 s each on 16 vCPUs (Intel Xeon).", "r²SCAN relaxation, 4 runs (24 atoms): 171 to 1,215 s each on 60 vCPUs (AMD EPYC, Intel Xeon).", "search for states of lower symmetry with the learned potential PET-OMat (24 atoms): 16 s on 16 vCPUs (Intel Xeon)."]}